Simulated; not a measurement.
{"formula": "RbNaTlSb", "space_group": "R3m", "property": "orbital make-up of the electronic states", "method": {"name": "r²SCAN+rVV10, with Löwdin's projections of the states", "program": "our DFT code", "known_error": "In our tests on 61 crystals, our DFT code and VASP agreed within 0.05 eV on a centre and 1 point on a share nine times in ten, but another choice of orbitals often changes a share by 10 to 60% of itself, and typically moves a centre by 0.1 eV, or by 0.3 for an early metal's d and 0.7 for a metal's p."}, "notes": ["Our DFT code projects the states on free atoms' orbitals, made orthogonal by Löwdin's method, and our own script averages over energy, so counts and shares are approximate.", "A shell's centre is the mean energy of the middle 80% of its filled states, over all its element's atoms, and its marks are the means around their 10% and 90% points. Its count includes its share of the bonds, so a formally empty shell has one too.", "Energies are from the valence-band top, and states are counted down to −17 eV. A shell may have gaps between its marks, so its centre is a mean and needn't be a level. Weight in a distant band can pull a mark far out, and the centre too.", "The shares of the highest filled and the lowest empty state are means over any states that are degenerate with them. Those within 0.3 eV can differ, since a flatter band nearby can outweigh that state.", "The rest of the states lies in shells that aren't named, such as most elements' outer s, or in no orbital, as between the atoms. Most metals' empty p shells aren't projected on, so their neighbours' counts and shares take in part of that weight.", "These states are calculated without spin–orbit coupling, which would split Rb 4p, Sb 5p and Tl 6p.", "The remaining notes are on the crystal's structure and ground state.", "Without spin–orbit coupling, a narrow gap in r²SCAN+rVV10 of a compound of Sb, Te, Hg or Tl can be too wide as well as too narrow.", "With spin–orbit coupling a gap in r²SCAN+rVV10 is usually too narrow, so it needn't be nearer the real one than the gap without."], "structure": {"cell": {"a": 5.187, "c": 18.793}, "sites": [["Rb", "3a", 0, 0, 0], ["Na", "3a", 0, 0, 0.4693], ["Tl", "3a", 0, 0, 0.2142], ["Sb", "3a", 0, 0, 0.7974]], "relaxed_in": "r²SCAN+rVV10", "starting_structure": "a calculated one from the Alexandria database"}, "values": {"filled_shells": {"Rb 4p": {"electrons_per_atom": 6.0, "centre_eV": -12.04, "lower_mark_eV": -12.1, "upper_mark_eV": -11.8}, "Tl 6s": {"electrons_per_atom": 1.8, "centre_eV": -5.86, "lower_mark_eV": -7.2, "upper_mark_eV": -2.9}, "Tl 6p": {"electrons_per_atom": 1.6, "centre_eV": null, "lower_mark_eV": null, "upper_mark_eV": -0.6}, "Sb 5s": {"electrons_per_atom": 1.7, "centre_eV": -8.29, "lower_mark_eV": -8.9, "upper_mark_eV": -6.1}, "Sb 5p": {"electrons_per_atom": 4.1, "centre_eV": -1.21, "lower_mark_eV": -3.1, "upper_mark_eV": -0.4}}, "shares_within_0.3_eV_of_the_valence_band_top_percent": {"Sb 5p": 75, "Tl 6s": 9, "Tl 6p": 8, "Sb 5s": 1, "the rest": 7}, "shares_within_0.3_eV_of_the_conduction_band_bottom_percent": {"Tl 6p": 54, "Sb 5p": 10, "Sb 5s": 7, "Tl 6s": 5, "the rest": 24}, "shares_of_the_highest_filled_state_percent": {"Sb 5p": 81, "Tl 6s": 12, "Tl 6p": 1, "the rest": 6}, "shares_of_the_lowest_empty_state_percent": {"Tl 6p": 58, "Sb 5s": 8, "Tl 6s": 5, "Sb 5p": 4, "the rest": 26}}, "ground_state": {"method": "r²SCAN+rVV10", "program": "our DFT code", "energy_above_hull_meV_per_atom": 30, "magnetic_order": "none"}, "notes_on_the_results": {"notes": ["Part of Tl 6p lies far down, among the s bands, which pull its lower mark down to −6.9 eV, and can pull its centre too, which comes out at −1.74 eV, so neither is given as a value.", "The highest energy at which Rb 4p holds most of the states is −11.98 eV, and the next band begins 0.15 eV above that."]}, "run_times": {"this_property": ["Our DFT code, r²SCAN+rVV10 single point with density of states (4 atoms, 7×7×7 k-mesh, 13×13×13 k-mesh for the density of states): 27 s on 16 vCPUs (Intel Xeon)."]}}